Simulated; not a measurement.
{"formula": "MnRh2O4", "space_group": "Fd-3m", "property": "surface energy and band edges", "of": {"face": "(1 0 0)", "termination": "half a plane of Mn, with 2 O at 0.97 Å beneath it as cut"}, "method": {"name": "r²SCAN+U (U = 1.7 eV on Mn) on a slab, with HSE06 for the band edges that are marked so", "program": "dft", "known_error": "Magnets with a gap are untested, and on ten faces of other crystals ionisation energies were on average 0.8 eV too low in r²SCAN and 0.4 eV off in HSE06, and up to 1.7 and 1.1 too low. No slab in those tests had a U."}, "notes": ["The slab was started in the crystal's magnetic order, and no other was tried at the face.", "The band edges are the crystal's own, and leave out the face's states in the gap.", "The moments are sizes, for each element's outermost atoms, however deep those lie. Each is within a sphere whose radius is about 0.4 of its atom's shortest bond, so a change in that bond at the face changes the value by that alone.", "The cut leaves half of one plane on each side, and a face that ends in a whole plane can have very different values.", "The cut breaks 10.7 Rh–O (2.05 Å) and 5.4 Mn–O (2.06 Å) bonds per nm², for the two new faces together.", "With a U, the d or f electrons at a face may have several states, and no other was sought.", "The slab is bare and stoichiometric. A learned potential (PET-OMat) chose its cut and starting positions, from which r²SCAN+U relaxed it, with its middle held. A reconstruction may have been missed.", "The remaining notes are on the crystal's structure and ground state.", "In our tests on oxides, the gap in r²SCAN with a U missed measured ones by 0.5 eV on average, and was about as often too wide as too narrow.", "r²SCAN+U can choose the wrong magnetic order, or give one to a crystal that really has none."], "caution": "Some of these results are doubtful; see the notes after them.", "values": {"surface_energy_J_per_m2": 1.6, "ionisation_energy_eV": 4.6, "electron_affinity_eV": 3.29, "ionisation_energy_hse06_eV": 5.33, "electron_affinity_hse06_eV": 2.59, "gap_at_face_eV": 0.66, "filled_surface_states_above_valence_top_eV": 0.25, "empty_surface_states_below_conduction_bottom_eV": 0.4, "tensile_surface_stress_averaged_over_directions_N_per_m": 2.0, "outer_atoms_move_out_from_slab_middle_A": {"Mn": -1.25}, "moment_within_spheres_of_topmost_atoms_μB": {"Mn": 4.16}, "their_moment_within_spheres_in_the_crystal_μB": {"Mn": 4.04}}, "structure": {"origin_choice": 2, "cell": {"a": 8.634}, "sites": [["Mn", "8a", 0.125, 0.125, 0.125], ["Rh", "16d", 0.5, 0.5, 0.5], ["O", "32e", 0.2627, 0.2627, 0.2627]], "relaxed_in": "r²SCAN+U (U = 1.7 eV on Mn)", "starting_structure": "a calculated one from the Materials Project", "slab": {"atoms": 140, "thickness_A": 21.6, "surface_cell": {"a": 8.63, "b": 8.63, "gamma": 90.0}}}, "ground_state": {"method": "r²SCAN+U", "program": "dft", "energy_above_hull_meV_per_atom": 0, "magnetic_order": "antiferromagnetic"}, "notes_on_the_results": {"notes": ["Relaxing forms new Mn–O bonds of 2.11 Å in place of severed ones.", "It moves Mn atoms by up to 2.0 Å, so the values are of a face that has rearranged, and may no longer end as it was cut.", "Another cut of this face gives 1.74 J/m², as the mean of its two sides."]}, "run_times": {"this_property": ["The learned potential PET-OMat, first guess at the structure, which DFT may not use (14 atoms): 7 s on 4 vCPUs (Intel Xeon).", "The learned potential PET-OMat, screening and relaxations of candidate slabs, 4 runs: from 57 s (at most 96 atoms, 1 face) to 8.1 min (at most 96 atoms, 7 faces) on 16 vCPUs, summing to 15 min.", "r²SCAN+U single point, 30 runs (spin-polarised): from 21 s (42 atoms, 16 k-points, cell with vacuum) to 36 min (140 atoms, 45 k-points, cell with vacuum) on 16 vCPUs (AMD EPYC), summing to 3.0 h.", "r²SCAN+U single point, 7 runs (spin-polarised): from 25 s (14 atoms, 80 k-points) to 6.4 min (42 atoms, 81 k-points, cell with vacuum) on 4 vCPUs, summing to 13 min.", "r²SCAN+U single point, 2 runs (spin-polarised): 15 s (84 atoms, 54 k-points, cell with vacuum) and 16 s (28 atoms, 702 k-points) on one H100 GPU.", "r²SCAN+U single point (140 atoms, 54 k-points, spin-polarised, cell with vacuum): 9.5 min on 32 vCPUs (AMD EPYC).", "r²SCAN+U relaxation in a fixed cell, 14 runs (spin-polarised, cell with vacuum): from 91 s (70 atoms, 36 k-points, 4 steps) to 16 min (84 atoms, 24 k-points, 8 steps) on 16 vCPUs, summing to 76 min.", "r²SCAN+U relaxation in a fixed cell (42 atoms, 36 k-points, spin-polarised, cell with vacuum, 4 steps): 6 s on one H100 GPU.", "r²SCAN+U relaxation in a fixed cell (140 atoms, 24 k-points, spin-polarised, cell with vacuum, 3 steps): 7.4 min on 32 vCPUs (AMD EPYC).", "HSE06 single point (14 atoms, 4×4×4 k-mesh, spin-polarised): 19 s on 16 vCPUs (AMD EPYC).", "r²SCAN+U single point with band energies (14 atoms, 4×4×4 k-mesh, bands at 1 k-point, spin-polarised): 12 s on 4 vCPUs (AMD EPYC).", "r²SCAN+U single point with band energies, 2 runs (140 atoms, spin-polarised, cell with vacuum): 12 min (15 k-points, bands at 14 k-points) and 17 min (16 k-points, bands at 20 k-points) on 16 vCPUs (AMD EPYC).", "HSE06 single point, 5 runs (spin-polarised, cell with vacuum): from 6.9 min (84 atoms, 4 k-points) to 16 min (42 atoms, 16 k-points) on 16 vCPUs (AMD EPYC), summing to 61 min.", "HSE06 single point (84 atoms, 8 k-points, spin-polarised, cell with vacuum): 12 min on 32 vCPUs (AMD EPYC).", "Together these used 112 vCPU-hours and 37 s of an H100.", "These runs were for 7 cuts of its faces together."]}}